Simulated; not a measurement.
{"formula": "BiMgF6", "space_group": "P-31c", "property": "electric field gradients and quadrupole couplings", "method": {"name": "r²SCAN", "program": "dft", "known_error": "In our tests on 74 crystals, none a known magnet or with a U, 83 quadrupole couplings lay typically 10% from the measured ones, but small ones can be far off, and in four salts with nearly degenerate d orbitals Fe's Mössbauer splittings were mostly 1.6 to 3 times too large."}, "notes": ["The gradients are for atoms at rest. Vzz is the tensor's principal value of largest size. A coupling is the size of eQVzz/h, for the isotope's tabulated quadrupole moment Q (Stone, IAEA, INDC(NDS)-0833, 2021, and for Bi arXiv:2503.19488). The gradients are calculated with harder PAW data than usual, which can change the gradients at elements other than Bi by about a tenth.", "Spin–orbit coupling is left out, which can move the gradients at and beside Bi. In our tests it moved some heavy elements' by next to nothing, and Bi's in Bi₂Se₃ by over half.", "The gradients are those of the magnetic state, whose order, uneven filling of the orbitals or slight distortion can give a site a gradient or an asymmetry that the structure's symmetry forbids. Where it makes a site's atoms differ, the largest is given. An NQR line leaves out the hyperfine field of that order, which would split it.", "The remaining notes are on the crystal's structure and ground state.", "r²SCAN can choose the wrong magnetic order, or give one to a crystal that really has none."], "caution": "The crystal's structure or ground state is in some doubt; see the notes after the results.", "values": {"sites": {"Bi": {"Vzz_1e21_V_per_m2": -5.13, "asymmetry": 0.0, "Vzz_axis": "along c", "isotope": "209Bi", "quadrupole_coupling_size_MHz": 52.3, "highest_NQR_line_MHz": 8.72}, "Mg": {"Vzz_1e21_V_per_m2": -0.36, "asymmetry": 0.0, "isotope": "25Mg", "quadrupole_coupling_size_MHz": 1.74, "highest_NQR_line_MHz": 0.521}, "F": {"Vzz_1e21_V_per_m2": 12.8, "asymmetry": 0.16}}}, "structure": {"cell": {"a": 5.136, "c": 9.771}, "sites": [["Bi", "2b", 0, 0, 0], ["Mg", "2c", "1/3", "2/3", 0.25], ["F", "12i", 0.0281, 0.3496, 0.1291]], "relaxed_in": "r²SCAN", "starting_structure": "a calculated one from the Alexandria database"}, "ground_state": {"method": "r²SCAN", "program": "dft", "energy_above_hull_meV_per_atom": 74, "magnetic_order": "antiferromagnetic"}, "notes_on_the_results": {"notes": ["By Löwdin's projections, Bi's p orbital along the axis of Vzz holds 0.43 electrons, and the two across it 0.42 each on average. These counts move charge from anions to cations, so they compare only between sites with like neighbours, and to about 0.03 electron. In our tests an imbalance of under 0.2 electron followed the gradient poorly.", "The remaining notes are on the crystal's structure and ground state.", "In r²SCAN, a gap as narrow as this crystal's is often half the real one, or less.", "By the formula's charges, its Bi has a partly filled s shell, so in the real crystal those ions may split into two valences, and have no moments. In our tests the lowest forms of BaBiO₃, SrBiO₃ and BiO₂ had two Bi sites and no moments."]}, "run_times": {"this_property": ["r²SCAN single point with electric field gradients (16 atoms, 256 k-points, spin-polarised, 800 eV cutoff): 38 s on 16 vCPUs (AMD EPYC).", "r²SCAN single point (16 atoms, 256 k-points, spin-polarised): 20 s on 16 vCPUs (AMD EPYC).", "Together these used 15 vCPU-minutes."]}}